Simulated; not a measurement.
{"formula": "Pb2MgSnCl8", "space_group": "P2/m", "property": "refractive index and optical absorption", "method": {"name": "r²SCAN with spin–orbit coupling, by independent particles, with the shift that would give HSE06's gap without the coupling, and without excitons, local fields or phonons", "program": "dft", "known_error": "In our tests it missed 15 measured gaps of compounds of Tl, Pb or Bi by 0.4 eV on average, mostly too low, and eight refractive indices were 4% too high."}, "notes": ["Each transition is smeared by 0.1 eV, which limits how well an onset is placed.", "In our tests on five halides of Tl or Pb, HSE06's gap with the coupling was 0.4 to 1.0 eV narrower than the measured one.", "The remaining notes are on the crystal's structure and ground state.", "Without spin–orbit coupling, the gap in r²SCAN+rVV10 of a halide of Tl or Pb is typically about 10% too narrow.", "With spin–orbit coupling a gap in r²SCAN+rVV10 is usually too narrow, so it needn't be nearer the real one than the gap without."], "structure": {"cell": {"a": 6.275, "b": 8.316, "c": 6.533, "beta": 90.15}, "sites": [["Pb", "2i", 0, 0.2371, 0], ["Mg", "1g", 0.5, 0, 0.5], ["Sn", "1h", 0.5, 0.5, 0.5], ["Cl", "2m", 0.2792, 0, 0.8213], ["Cl", "2n", 0.2512, 0.5, 0.8546], ["Cl", "4o", 0.2686, 0.2242, 0.3606]], "relaxed_in": "r²SCAN+rVV10", "starting_structure": "a calculated one from the Alexandria database"}, "values": {"refractive_index_at_long_wavelengths": 2.04, "electronic_permittivity": 4.15, "refractive_index_at_589_nm": 2.13, "refractive_index_at_589_nm_by_polarisation": {"at 38° from c": 2.1, "along b": 2.14, "at 38° from a": 2.14}, "birefringence_at_long_wavelengths": 0.046, "birefringence_at_589_nm": 0.042, "abbe_number": 15, "onset_of_direct_absorption_at_1_per_μm_eV": 3.47, "onset_above_band_gap_eV": 0.25, "onset_of_direct_absorption_at_10_per_μm_eV": 3.66, "direct_absorption_at_589_nm_per_μm": 0, "efficiency_of_an_ideal_solar_cell_0.5_μm_thick_by_direct_absorption_percent": 1.2}, "ground_state": {"method": "r²SCAN+rVV10", "program": "dft", "energy_above_hull_meV_per_atom": 76, "magnetic_order": "none"}, "notes_on_the_results": {"notes": ["Every transition is moved up by 0.48 eV, which without the coupling would make the least direct gap 3.94 eV, as in HSE06. The coupling narrows r²SCAN's least direct gap by 0.47 eV, to 3.00 eV, which the shift makes 3.47 eV. It narrows r²SCAN's band gap by 0.43 eV, and the same change turns the 3.65 eV in HSE06 into 3.22 eV.", "The polarisations' onsets lie close together: their spread, from where one reaches 1 per μm to where all do, is 0.05 eV.", "Up to 10 eV, the mean ε₂, smoothed by 0.1 eV, has peaks of 2.0 at 3.8 eV, 3.7 at 4.6 eV and 5.6 at 5.9 eV.", "Without the coupling, by the same functional and shift, absorption would reach 1 per μm at 3.99 eV, which is 0.34 eV above its band gap of 3.65 eV; the index at 589 nm would be 2.08; the Abbe number would be 18.0; a film's efficiency would be 0.0%."]}, "run_times": {"this_property": ["r²SCAN single point, 2 runs (12 atoms): 7 s (36 k-points) and 20 s (108 k-points) on 4 vCPUs (Intel Xeon).", "r²SCAN single point with band energies, 2 runs (12 atoms, 36 k-points): 5 s (bands at 89 k-points) and 9 s (bands at 50 k-points) on 16 vCPUs.", "r²SCAN single point with band energies (12 atoms, 36 k-points, bands at 10 k-points): 10 s on 4 vCPUs (Intel Xeon).", "HSE06 single point with band energies (12 atoms, 16 k-points, bands at 6 k-points): 18 s on 16 vCPUs (Intel Xeon).", "r²SCAN+SOC single point with band energies (12 atoms, 36 k-points, with a search for the band edges over many further k-points): 6 s on 16 vCPUs (AMD EPYC).", "r²SCAN+SOC single point with independent-particle optics (12 atoms, 45 k-points, 1,215-point k-mesh for the optics, 230 bands): 14 min on 16 vCPUs (Intel Xeon).", "r²SCAN single point with independent-particle optics (12 atoms, 45 k-points, 1,215-point k-mesh for the optics, 115 bands): 27 s on 16 vCPUs (AMD EPYC).", "r²SCAN single point with independent-particle optics (12 atoms, 54 k-points, 115 bands, k·p interpolation between the k-points): 63 s on 4 vCPUs (Intel Xeon).", "Together these used 4.1 vCPU-hours."]}}